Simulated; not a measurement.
{"formula": "Sc3Sn7", "space_group": "Cmmm", "property": "Mössbauer parameters", "of": {"nucleus": "119Sn"}, "method": {"name": "r²SCAN", "program": "dft", "known_error": "In our tests its isomer shifts missed 27 measured ones by 0.12 mm/s on average, and its splittings were typically a quarter off, and too large for tin(II)."}, "notes": ["The parameters are for atoms at rest. Velocities are for the γ ray of 23.87 keV. The splitting has the sign of eQVzz, for the excited level's tabulated quadrupole moment Q of −132 mb (Stone, IAEA, INDC(NDS)-0833, 2021). A site's number counts its element's sites in the structure's order.", "The isomer shift is against CaSnO₃ or SnO₂, from the density at the nucleus by a straight line that is fitted to the measured shifts of 27 sites. How well it ranks similar crystals hasn't been tested.", "Spin–orbit coupling is left out, which can move the gradients at and beside Sn. In our tests it moved some heavy elements' by next to nothing, and Bi's in Bi₂Se₃ by over half.", "The remaining notes are on the crystal's structure and ground state.", "r²SCAN puts grey tin, the reference for Sn, about 0.1 eV per atom too far below white tin, the metal (against the real difference in Mehl et al., arXiv:2010.07168). So a metal's formation energy can be about 0.1 eV too high for each Sn atom, as our fit to measured intermetallics also finds, with a wide scatter. That changes its energy above the hull only where elemental Sn is a competing phase."], "structure": {"cell": {"a": 4.297, "b": 25.705, "c": 4.299}, "sites": [["Sc", "2a", 0, 0, 0], ["Sc", "4j", 0, 0.3106, 0.5], ["Sn", "2c", 0.5, 0, 0.5], ["Sn", "4i", 0, 0.211, 0], ["Sn", "4i", 0, 0.4019, 0], ["Sn", "4j", 0, 0.098, 0.5]], "relaxed_in": "r²SCAN", "starting_structure": "a calculated one, made by putting other elements into a structure from the Materials Project or the Crystallography Open Database and relaxing it with the learned potential PET-OMat"}, "values": {"sites": {"Sn1": {"isomer_shift_mm_per_s": 2.43, "quadrupole_splitting_mm_per_s": -2.12, "Vzz_1e21_V_per_m2": 25.6, "asymmetry": 0.03, "Vzz_axis": "along b"}, "Sn2": {"isomer_shift_mm_per_s": 2.15, "quadrupole_splitting_mm_per_s": -1.51, "Vzz_1e21_V_per_m2": 16.8, "asymmetry": 0.71, "Vzz_axis": "along b"}, "Sn3": {"isomer_shift_mm_per_s": 2.27, "quadrupole_splitting_mm_per_s": 0.43, "Vzz_1e21_V_per_m2": -5.16, "asymmetry": 0.31, "Vzz_axis": "along b"}, "Sn4": {"isomer_shift_mm_per_s": 2.28, "quadrupole_splitting_mm_per_s": 0.43, "Vzz_1e21_V_per_m2": -4.82, "asymmetry": 0.71, "Vzz_axis": "along b"}}, "mean_isomer_shift_mm_per_s": 2.26}, "ground_state": {"method": "r²SCAN", "program": "dft", "energy_above_hull_meV_per_atom": 44, "magnetic_order": "none"}, "notes_on_the_results": {"notes": ["By Löwdin's projections, Sn1's valence shell holds 1.56 s and 2.61 p electrons, of which the p orbital along the axis of Vzz holds 0.65 electrons, and the two across it 0.98 each on average; Sn2's valence shell holds 1.49 s and 2.91 p electrons, of which the p orbital along the axis of Vzz holds 0.82 electrons, and the two across it 1.05 each on average; Sn3's valence shell holds 1.49 s and 2.68 p electrons, of which the p orbital along the axis of Vzz holds 0.98 electrons, and the two across it 0.85 each on average. These counts move charge from anions to cations, so they compare only between sites with like neighbours, and to about 0.03 electron. In our tests such counts followed large changes of a gradient, but not always those of about 10%. In a few test crystals an s electron was worth about +3.6 mm/s of shift, and a p electron −0.4."]}, "run_times": {"this_property": ["r²SCAN single point with electric field gradients, 2 runs (10 atoms): 14 s (810 k-points) and 21 s (1,760 k-points) on 16 vCPUs (AMD EPYC).", "r²SCAN single point (10 atoms, 480 k-points): 12 s on 16 vCPUs (AMD EPYC).", "Together these used 13 vCPU-minutes."]}}